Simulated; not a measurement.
{"formula": "Na4RuH6", "space_group": "R-3c", "property": "relaxed structure and formation energy", "method": {"name": "r²SCAN", "program": "dft", "known_error": "On compounds other than oxides and halides in our tests, it missed measured formation enthalpies by 0.06 eV per atom and volumes by 1.6% on average. Its competing phases and elements may have used any of our builds. Put on one zero, their energies agreed within 0.13 meV per atom in nine of ten, but about one magnetic run in fifty ended in another state."}, "notes": ["A learned potential took the relaxation's first steps, and DFT finished it. No distortion of lower symmetry was looked for, except any that an order of spins or orbitals brings, so the crystal may be unstable against one.", "The hull is built from a list of measured and predicted phases of these elements, in the same method. Most of those were relaxed by a learned potential and then loosely by DFT, which in a few left the potential's cell as it was.", "In our tests the cohesive energies of 22 transition metals missed by 0.4 eV per atom on average, and a compound carries its elements' errors in proportion.", "The formation energy leaves out zero-point energy, which matters with so much hydrogen.", "A label such as Na1 counts that element's sites, in the structure's order.", "The formation energy is relative to bcc Na, hcp Ru and H₂ molecules.", "Our list of phases has no other structure of this formula, so none was compared.", "The gap in r²SCAN is typically 20 to 30% too narrow, by our tests."], "structure": {"cell": {"a": 9.044, "c": 11.267}, "sites": [["Na", "6a", 0, 0, 0.25], ["Na", "18e", 0.3803, 0, 0.25], ["Ru", "6b", 0, 0, 0], ["H", "36f", 0.0307, 0.1705, 0.4115]], "relaxed_in": "r²SCAN", "before_relaxation": {"source": "a calculated one from the Materials Project", "space_group": "R-3c", "cell": {"a": 9.054, "c": 11.297}, "sites": [["Na", "6a", 0, 0, 0.25], ["Na", "18e", 0.3837, 0, 0.25], ["Ru", "6b", 0, 0, 0], ["H", "36f", 0.0325, 0.1711, 0.4114]]}}, "values": {"formation_energy_eV_per_atom": -0.352, "energy_above_hull_meV_per_atom": 0, "cohesive_energy_eV_per_atom": 2.59, "band_gap_eV": 2.4, "gap_is_direct": false, "least_direct_gap_eV": 2.42, "density_g_per_cm3": 2.49, "volume_Å3_per_atom": 12.09, "magnetic_order": "none", "dimensions_of_bonding": 3, "is_polar": false, "nearest_neighbours_Å": {"Ru–H": 1.74, "Na–H": 2.31}, "neighbours": {"Na1": "6 H at 2.31 Å", "Na2": "8 H (4 at 2.39, 2 at 2.50 and 2 at 2.74 Å)", "Ru": "6 H at 1.74 Å [RuH₆ octahedron]", "H": "1 Ru at 1.74 Å and 5 Na at 2.31 to 2.74 Å"}, "shortest_distances_of_other_pairs_Å": {"Na–Ru": 2.82, "Na–Na": 3.39}, "lowest_mixture_of_other_formulas": [{"formula": "Na3RuH7", "space_group": "P4_2/mnm", "share_of_atoms": 0.5, "formation_energy_eV_per_atom": -0.336, "structure_is_from": "the Materials Project"}, {"formula": "NaH", "space_group": "Fm-3m", "share_of_atoms": 0.455, "formation_energy_eV_per_atom": -0.288, "structure_is_from": "the Materials Project"}, {"formula": "Ru", "share_of_atoms": 0.045}], "energy_above_that_mixture_meV_per_atom": -53}, "notes_on_the_results": {"notes": ["Through its 6 H, Na1 shares faces with 2 Ru, edges with 9 Na, and corners with 6 Na (Na–H–Na 177°). Through its 8 H, Na2 shares faces with 4 Na and 2 Ru, edges with 7 Na, and corners with 6 Na and 2 Ru. Through its 6 H, Ru shares faces with 8 Na, and corners with 6 Na.", "The relaxed crystal is itself among the listed phases, one from the Materials Project, and the Materials Project or the COD lists a sample in its space group.", "No moments survive from a start with parallel spins.", "The band gap is indirect, from the zone-boundary point k = (0, 0.5, 1) to Γ. The least direct gap lies at Γ. Here k is in the reciprocal axes of the conventional cell."]}, "run_times": {"relaxation_and_ground_state": ["r²SCAN single point, 2 runs (22 atoms): 10 s (128 k-points) and 13 s (32 k-points, spin-polarised) on 4 vCPUs (AMD EPYC).", "r²SCAN relaxation (22 atoms, 32 k-points, 6 steps): 15 s on 4 vCPUs (AMD EPYC).", "r²SCAN single point with band energies (22 atoms, 32 k-points, bands at 35 k-points): 7 s on 16 vCPUs (AMD EPYC).", "r²SCAN single point with band energies (22 atoms, 32 k-points, bands at 9 k-points): 9 s on 4 vCPUs (AMD EPYC).", "Together these used 5.0 vCPU-minutes."]}}